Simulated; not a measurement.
{"material": "amorphous SiO₂/largely crystalline HfO₂ with an oxide layer of 75% Zr and 25% Dy", "family": "dipole layers between amorphous silica and largely crystalline hafnia", "design": {"dopant": "Dy", "codopant": "Zr", "share": 75}, "added_cations_1e14_per_cm2": {"Dy": 1.81, "Zr": 5.44}, "method": "Learned potentials made this structure. NEP89 quenched the two films, and PET-MAD relaxed them, and then, with every mass set to 25 u, melted the middle of the stack at 5000 K, held it at 3200 K for 4.5 ps, cooled it to 1400 K in 9 ps and then to 100 K, and relaxed it. r²SCAN in our DFT code at 500 eV (PAW, Γ point, dipole correction) then relaxed it for up to 12 steps, towards 0.12 eV/Å. Atoms tagged 0 stayed where the potentials put them, and those tagged 2 moved as one body. The undoped stacks' and crystalline oxides' values were calculated beforehand in our DFT code, with the same PAW files. A threshold shift is the vacuum step of a blank, which is the same stack with a layer of HfO₂, less this stack's. The learned potential is poor for open 4f shells, so it melted Y in place of Dy, and only the DFT relaxation tells the two apart. There Dy is trivalent, with its 4f electrons held in the core, so their levels are left out of the gap.", "check_against_measurements": "This method missed its check: for six elements, differences between mean shifts were 0.32 V off, where 0.25 was allowed and predicting no change gives 0.44. That supports a large change's direction, and not its size. The other quantities are unchecked. Measured with Dy alone, in other stacks: about −0.25 V from a 1 nm cap, of which an unknown share reached the interface (Van Elshocht et al., Journal of Vacuum Science and Technology B 27, 209, 2009). No measured shift was compared for Zr.", "limits": "There is no silicon channel, gate metal or fixed charge, and the layer was put at the interface by hand. The potentials have no explicit long-range electrostatics. PET-MAD's energies favour large dipoles more than r²SCAN's do, so it probably exaggerates differences between layers. The slab's free faces can set its gap. The melt's height is fixed by an assumed volume for each oxide, which the added thickness mostly repeats.", "note": "This is one small glass. Its step scatters from glass to glass by 0.6 to 1.2 V, depending on the layer, so only the mean of many is a prediction. A state's shares are as our DFT code divides it among the atoms, and another division would give other shares.", "caution": "Some of these results are doubtful; see the notes after them.", "zero_of_the_shifts": "The blank only adds HfO₂ to HfO₂, which should shift nothing, yet its vacuum step lies 0.26 ± 0.05 V from that of the stack with no layer, for an unknown cause. So the zero of these shifts is unsure by about that much, and those from the blank were mostly more negative than the measured ones. This layer's mean shift is negative from the blank and positive from the stack with no layer, so the calculation doesn't show which way it moves a threshold.", "threshold_shift_of_all_cells_V": {"mean": -0.199, "standard_error": 0.063, "cells": 128, "mean_from_the_stack_with_no_layer": 0.065}, "r2SCAN": {"vacuum_step_hafnia_less_silica_eV": -1.318, "slab_gap_eV": 4.428, "highest_filled_state_shares": {"O": 0.96, "Si": 0.01, "Hf": 0.02, "Zr": 0.01, "Dy": 0.0}, "lowest_empty_state_shares": {"O": 0.35, "Si": 0.01, "Hf": 0.27, "Zr": 0.38, "Dy": 0.0}, "threshold_shift_V": -0.065, "largest_force_left_eV_per_angstrom": 0.093, "dopants": {"Dy": {"effective_coordination_number": 5.74, "oxygen_bond_angstrom": 2.273, "share_of_its_oxygens_on_Si": 0.25, "share_of_its_oxygens_on_Hf": 0.58}, "Zr": {"effective_coordination_number": 5.25, "oxygen_bond_angstrom": 2.081, "share_of_its_oxygens_on_Si": 0.25, "share_of_its_oxygens_on_Hf": 0.62}}, "Si_O_Si_bridges": 43, "oxygens_on_one_Si": 10, "O_O_bonds": 0}, "structure_from_the_learned_potentials": {"cell_angstrom": [10.5, 10.5, 29.0], "elements": "O O O O O O O O Si O Si O O O Si O Si O O Si O Si O O Si Si Si O O O Si O O O Si O Si O O O Si O O O O O O O O Si Si Si Si O Si O O O O Si O O Si O Si O Si O O O Si Si Hf O O Hf Hf O O O O Hf O O O O O Hf O Hf O O O O Hf O O Hf O Hf O Hf O O O O O O Hf O O O O Hf Hf Hf O Hf O O Hf O O O Hf O Hf O O O Hf Hf O O Hf O Hf O O O Hf O Hf O O O O Zr O O Dy O Zr Zr O O Dy O O O Zr O Zr O Zr O O", "tags": "00101010110110110010100000011110010101010110100010100010111100111010101121212222121221211112112121121212221122221211212211212212212211211112121111111111111111111111111", "positions_angstrom": [[5.346, 7.885, 5.418], [6.791, 5.822, 5.819], [6.676, 8.585, 9.36], [0.037, 2.566, 6.634], [5.763, 5.055, 12.227], [3.437, 4.273, 8.053], [1.972, 4.311, 16.511], [1.665, 0.792, 5.666], [2.763, 7.461, 10.494], [5.942, 0.514, 9.951], [1.586, 2.216, 6.428], [7.164, 4.979, 9.742], [9.434, 8.3, 11.46], [2.336, 8.826, 7.164], [7.13, 10.205, 9.232], [2.068, 3.16, 10.24], [7.77, 0.373, 6.267], [4.191, 5.452, 5.794], [7.458, 3.996, 15.358], [1.474, 7.513, 7.641], [6.432, 2.841, 11.073], [8.383, 5.905, 6.088], [7.542, 0.557, 7.862], [5.347, 9.317, 7.614], [9.937, 8.491, 5.878], [5.214, 8.133, 8.729], [2.143, 9.734, 5.803], [8.31, 4.597, 12.018], [4.177, 7.974, 19.474], [3.504, 6.35, 11.475], [8.582, 9.702, 11.607], [5.153, 6.782, 7.814], [8.458, 3.424, 7.953], [0.176, 3.538, 11.948], [2.932, 2.97, 8.868], [1.688, 8.185, 11.487], [5.375, 6.476, 6.217], [5.44, 7.62, 12.851], [8.534, 5.994, 7.713], [9.804, 6.037, 14.889], [9.028, 3.075, 6.456], [4.197, 1.593, 11.68], [9.779, 4.906, 9.835], [8.937, 9.77, 5.968], [0.118, 6.091, 12.095], [9.098, 7.178, 5.341], [3.725, 9.862, 5.362], [1.899, 6.135, 6.861], [8.489, 10.296, 10.104], [8.52, 4.809, 8.824], [4.655, 6.253, 12.643], [2.922, 4.879, 6.622], [5.168, 9.394, 5.986], [10.449, 7.977, 7.333], [6.032, 9.091, 13.298], [0.84, 8.941, 5.099], [4.035, 8.245, 9.828], [9.398, 0.135, 12.599], [7.059, 9.478, 12.101], [1.667, 2.83, 11.815], [6.382, 10.398, 5.553], [2.355, 1.893, 7.814], [0.262, 7.726, 12.144], [4.414, 2.455, 9.284], [6.894, 4.37, 11.224], [8.192, 1.866, 5.759], [5.238, 1.837, 10.514], [2.261, 3.598, 5.83], [1.825, 7.116, 9.195], [8.988, 4.465, 5.604], [0.399, 7.28, 15.04], [9.832, 4.809, 11.455], [3.967, 2.447, 23.476], [0.297, 8.244, 13.708], [2.678, 4.2, 23.846], [5.797, 7.455, 18.094], [1.301, 4.199, 22.376], [0.179, 9.45, 22.079], [7.959, 5.942, 21.885], [7.953, 9.444, 21.885], [4.268, 2.595, 18.167], [3.963, 9.447, 23.476], [7.0, 5.637, 18.184], [5.432, 5.948, 22.078], [5.118, 7.697, 23.897], [6.863, 4.194, 20.285], [2.705, 9.448, 21.893], [5.484, 4.135, 18.638], [9.3, 1.81, 17.951], [0.652, 4.35, 18.123], [9.48, 0.238, 15.596], [7.923, 7.696, 23.837], [6.842, 0.7, 20.12], [4.099, 4.165, 20.151], [1.3, 7.7, 22.378], [1.578, 0.71, 20.312], [2.672, 0.698, 23.847], [2.897, 9.436, 19.838], [9.371, 7.688, 19.952], [3.969, 5.947, 23.474], [9.375, 9.501, 18.171], [6.552, 4.199, 22.371], [4.005, 0.552, 19.581], [10.364, 7.7, 23.901], [5.119, 4.198, 23.898], [2.675, 7.7, 23.849], [1.352, 2.378, 18.405], [1.612, 4.393, 20.042], [9.212, 9.447, 23.469], [2.709, 5.951, 21.892], [0.181, 2.45, 22.08], [5.428, 9.45, 22.081], [1.791, 6.274, 18.091], [9.214, 2.448, 23.469], [3.538, 1.1, 13.487], [0.255, 0.623, 18.722], [5.115, 0.699, 23.9], [2.949, 2.417, 19.71], [7.922, 0.7, 23.834], [10.362, 0.698, 23.898], [0.268, 7.818, 18.439], [6.949, 2.728, 18.184], [7.925, 4.201, 23.846], [6.85, 7.603, 20.11], [6.545, 0.699, 22.368], [7.956, 2.456, 21.885], [8.068, 9.408, 19.778], [0.184, 5.95, 22.085], [10.366, 4.197, 23.9], [9.383, 0.651, 20.176], [1.298, 0.699, 22.376], [9.213, 5.946, 23.471], [2.06, 0.479, 14.697], [9.669, 6.04, 18.061], [6.548, 7.699, 22.368], [1.596, 7.663, 20.247], [2.979, 6.016, 19.813], [4.524, 7.62, 16.568], [1.522, 9.5, 18.34], [2.707, 2.445, 21.894], [8.319, 5.856, 19.791], [5.429, 2.45, 22.08], [8.238, 2.425, 19.747], [9.417, 4.088, 19.65], [6.965, 9.05, 14.614], [1.551, 1.274, 12.265], [4.75, 10.042, 13.478], [5.538, 4.018, 14.603], [4.365, 5.831, 18.327], [6.685, 9.354, 18.116], [0.914, 4.251, 14.636], [4.774, 2.292, 14.521], [8.418, 5.609, 16.384], [7.985, 9.474, 16.246], [4.965, 4.566, 16.368], [10.1, 2.467, 14.553], [5.707, 0.911, 18.126], [1.822, 6.508, 15.013], [2.435, 3.457, 13.115], [9.74, 3.97, 16.651], [0.243, 0.656, 13.97], [0.02, 8.075, 16.362], [8.658, 2.184, 16.092], [7.546, 7.425, 16.611], [3.416, 5.988, 16.321], [7.086, 0.82, 16.327], [4.249, 5.644, 14.111]]}, "structure_after_r2SCAN": {"cell_angstrom": [10.5, 10.5, 29.0], "elements": "O O O O O O O O Si O Si O O O Si O Si O O Si O Si O O Si Si Si O O O Si O O O Si O Si O O O Si O O O O O O O O Si Si Si Si O Si O O O O Si O O Si O Si O Si O O O Si Si Hf O O Hf Hf O O O O Hf O O O O O Hf O Hf O O O O Hf O O Hf O Hf O Hf O O O O O O Hf O O O O Hf Hf Hf O Hf O O Hf O O O Hf O Hf O O O Hf Hf O O Hf O Hf O O O Hf O Hf O O O O Zr O O Dy O Zr Zr O O Dy O O O Zr O Zr O Zr O O", "tags": "00101010110110110010100000011110010101010110100010100010111100111010101121212222121221211112112121121212221122221211212211212212212211211112121111111111111111111111111", "positions_angstrom": [[5.346, 7.885, 5.418], [6.791, 5.822, 5.819], [6.699, 8.543, 9.316], [0.037, 2.566, 6.634], [5.773, 4.872, 12.169], [3.437, 4.273, 8.053], [2.001, 4.147, 16.317], [1.665, 0.792, 5.666], [2.807, 7.384, 10.458], [5.945, 0.441, 9.934], [1.586, 2.216, 6.428], [7.176, 4.986, 9.737], [9.528, 8.151, 11.25], [2.336, 8.826, 7.164], [7.146, 10.162, 9.2], [2.082, 3.138, 10.233], [7.77, 0.373, 6.267], [4.191, 5.452, 5.794], [7.471, 3.788, 15.139], [1.474, 7.513, 7.641], [6.56, 2.747, 10.954], [8.383, 5.905, 6.088], [7.542, 0.557, 7.862], [5.347, 9.317, 7.614], [9.937, 8.491, 5.878], [5.214, 8.133, 8.729], [2.143, 9.734, 5.803], [8.357, 4.514, 11.977], [4.231, 7.815, 19.244], [3.546, 6.211, 11.36], [8.674, 9.544, 11.465], [5.153, 6.782, 7.814], [8.458, 3.424, 7.953], [0.194, 3.42, 11.917], [2.932, 2.97, 8.868], [1.766, 8.089, 11.491], [5.375, 6.476, 6.217], [5.516, 7.43, 12.703], [8.534, 5.994, 7.713], [9.799, 5.9, 14.717], [9.028, 3.075, 6.456], [4.308, 1.63, 11.69], [9.809, 4.847, 9.799], [8.937, 9.77, 5.968], [0.197, 5.973, 12.031], [9.098, 7.178, 5.341], [3.725, 9.862, 5.362], [1.899, 6.135, 6.861], [8.542, 10.232, 10.012], [8.52, 4.809, 8.824], [4.676, 6.091, 12.547], [2.922, 4.879, 6.622], [5.168, 9.394, 5.986], [10.449, 7.977, 7.333], [6.132, 8.888, 13.142], [0.84, 8.941, 5.099], [4.048, 8.232, 9.833], [9.503, -0.049, 12.468], [7.164, 9.272, 11.958], [1.715, 2.747, 11.792], [6.382, 10.398, 5.553], [2.355, 1.893, 7.814], [0.309, 7.608, 12.039], [4.424, 2.44, 9.271], [6.951, 4.283, 11.176], [8.192, 1.866, 5.759], [5.291, 1.803, 10.46], [2.261, 3.598, 5.83], [1.833, 7.095, 9.181], [8.988, 4.465, 5.604], [0.384, 7.138, 14.888], [9.88, 4.703, 11.41], [4.053, 2.26, 23.247], [0.263, 8.145, 13.591], [2.764, 4.013, 23.617], [5.849, 7.276, 17.868], [1.387, 4.012, 22.147], [0.265, 9.262, 21.85], [8.045, 5.755, 21.656], [8.039, 9.257, 21.656], [4.305, 2.411, 17.925], [4.049, 9.26, 23.248], [7.051, 5.427, 17.956], [5.518, 5.761, 21.849], [5.204, 7.51, 23.668], [6.922, 4.003, 20.054], [2.791, 9.26, 21.664], [5.52, 3.944, 18.41], [9.343, 1.642, 17.751], [0.694, 4.174, 17.92], [9.593, 0.043, 15.466], [8.009, 7.509, 23.608], [6.896, 0.525, 19.869], [4.143, 3.968, 19.922], [1.386, 7.513, 22.149], [1.645, 0.528, 20.082], [2.758, 0.51, 23.618], [2.951, 9.265, 19.606], [9.425, 7.504, 19.747], [4.055, 5.76, 23.245], [9.414, 9.331, 17.989], [6.638, 4.012, 22.142], [4.065, 0.37, 19.332], [10.45, 7.513, 23.672], [5.205, 4.011, 23.669], [2.761, 7.513, 23.62], [1.393, 2.204, 18.189], [1.659, 4.233, 19.813], [9.298, 9.26, 23.24], [2.795, 5.764, 21.663], [0.267, 2.262, 21.851], [5.514, 9.262, 21.852], [1.844, 6.123, 17.876], [9.3, 2.261, 23.24], [3.631, 0.883, 13.408], [0.296, 0.448, 18.512], [5.201, 0.511, 23.671], [3.007, 2.223, 19.472], [8.008, 0.513, 23.605], [10.448, 0.511, 23.669], [0.315, 7.639, 18.253], [6.988, 2.54, 17.938], [8.011, 4.014, 23.618], [6.906, 7.407, 19.88], [6.631, 0.512, 22.139], [8.042, 2.269, 21.656], [8.105, 9.233, 19.558], [0.27, 5.763, 21.856], [10.452, 4.01, 23.671], [9.444, 0.479, 19.975], [1.384, 0.512, 22.147], [9.299, 5.759, 23.242], [2.171, 0.157, 14.557], [9.716, 5.86, 17.852], [6.634, 7.512, 22.139], [1.66, 7.489, 20.03], [3.035, 5.844, 19.589], [4.553, 7.46, 16.365], [1.558, 9.323, 18.121], [2.793, 2.258, 21.665], [8.371, 5.67, 19.567], [5.515, 2.262, 21.851], [8.279, 2.24, 19.515], [9.464, 3.901, 19.417], [7.064, 8.834, 14.448], [1.65, 1.177, 12.196], [4.861, 9.858, 13.298], [5.528, 3.798, 14.45], [4.431, 5.666, 18.132], [6.738, 9.171, 17.898], [0.873, 4.116, 14.496], [4.789, 2.051, 14.528], [8.417, 5.401, 16.198], [8.09, 9.264, 16.078], [5.003, 4.41, 16.193], [10.206, 2.242, 14.406], [5.749, 0.725, 17.858], [1.817, 6.402, 14.87], [2.464, 3.405, 13.07], [9.773, 3.799, 16.427], [0.35, 0.414, 13.858], [-0.027, 7.933, 16.198], [8.717, 1.987, 15.882], [7.583, 7.23, 16.422], [3.435, 5.844, 16.124], [7.179, 0.608, 16.098], [4.246, 5.496, 14.001]]}, "notes_on_the_results": {"known_limit": "Where our DFT code holds a lanthanide's 4f shell in the core, it uses pslibrary's PAW files with an added f projector. That projector was set by agreement with VASP, so a repeat in VASP isn't wholly independent. "}, "run_times": ["melt and quench of 2 cells with the learned potential PET-MAD, 64 runs (167 atoms): 2,020 to 5,222 s each on 4 vCPUs (AMD EPYC, Intel Xeon).", "r²SCAN relaxation in our DFT code, 128 runs (167 atoms): 122 to 805 s each on 16 vCPUs (AMD EPYC, Intel Xeon).", "HSE06 single point in our DFT code, 4 runs (167 atoms): 458 to 646 s each on 16 vCPUs (AMD EPYC)."]}